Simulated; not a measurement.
{"formula": "Cs2MnNp2S6", "space_group": "C2/m", "property": "Mössbauer parameters", "of": {"nucleus": "237Np"}, "method": {"name": "r²SCAN+rVV10", "program": "dft", "known_error": "In our tests its isomer shifts missed 6 measured ones by 6 mm/s on average, of a range of 92."}, "notes": ["The parameters are for atoms at rest. They are calculated with harder PAW data than usual. Velocities are for the γ ray of 59.54 keV. The coupling is eQVzz, for the ground level's tabulated quadrupole moment Q of +3886 mb (Stone, IAEA, INDC(NDS)-0833, 2021).", "The isomer shift is against NpAl₂, from the density at the nucleus by a straight line that is fitted to the measured shifts of 6 sites. So few sites, of which only one is in a metal, make the known error itself unsure. The one of Np(VI) was missed by 16 mm/s when it was left out of the fit. We haven't compared this nucleus's calculated couplings with measured ones.", "Spin–orbit coupling is left out, which can move the gradients at and beside Np. In our tests it moved some heavy elements' by next to nothing, and Bi's in Bi₂Se₃ by over half.", "The gradients are those of the magnetic state, whose order, uneven filling of the orbitals or slight distortion can give a site a gradient or an asymmetry that the structure's symmetry forbids.", "The remaining notes are on the crystal's structure and ground state.", "A partly filled 5f shell has several states in r²SCAN, and a calculation can end in one that is up to 0.1 eV per atom above the lowest, with another gap and another ranking of the magnetic orders.", "The ground state's moments on neptunium are the spins alone, without the orbital moments that spin–orbit coupling brings. The real moments on neptunium, and their order, may be quite different, or they may vanish.", "r²SCAN puts the filled 5f levels of neptunium too high and the empty ones too low, so the real gap may be much wider than r²SCAN's.", "r²SCAN+rVV10 can choose the wrong magnetic order, or give one to a crystal that really has none."], "structure": {"cell": {"a": 6.829, "b": 11.789, "c": 8.464, "beta": 105.22}, "sites": [["Cs", "4g", 0, 0.1648, 0], ["Mn", "2c", 0, 0, 0.5], ["Np", "4h", 0, 0.3335, 0.5], ["S", "4i", 0.2698, 0, 0.325], ["S", "8j", 0.2231, 0.165, 0.6765]], "relaxed_in": "r²SCAN+rVV10", "starting_structure": "a calculated one from the Alexandria database"}, "values": {"sites": {"Np": {"isomer_shift_mm_per_s": -4, "quadrupole_coupling_mm_per_s": null}}}, "ground_state": {"method": "r²SCAN+rVV10", "program": "dft", "energy_above_hull_meV_per_atom": 21, "magnetic_order": "antiferromagnetic"}, "notes_on_the_results": {"notes": ["At Np the calculation gives a quadrupole coupling eQVzz of +31.06 mm/s, from Vzz = +15.9 at 56° to its shortest bond (to S) and η = 0.06, with Vzz in 10²¹ V/m².", "No quadrupole coupling is given as a value, since the f shell may be partly filled, and this calculation can't be relied on for which of its orbitals are filled.", "No hyperfine field is given, since at Np it usually comes mostly from the 5f electrons' orbital moment, which needs spin–orbit coupling."]}, "run_times": {"this_property": ["r²SCAN+rVV10 single point with electric field gradients (22 atoms, 72 k-points, spin-polarised, 800 eV cutoff): 21 min on 32 vCPUs (Intel Xeon)."]}}